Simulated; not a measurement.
{"formula": "K2AuAs", "space_group": "Cmcm", "property": "spin–orbit splittings at the band edges", "method": {"name": "r²SCAN with spin–orbit coupling", "program": "dft", "known_error": "In our tests on 11 semiconductors with no atom heavier than tellurium, r²SCAN's split-off energies were typically 5% under the measured ones (in Carrier and Wei, arXiv:cond-mat/0403409), while its gaps are usually too narrow, and its spin splittings have had only one test against measurement (Sakano et al., arXiv:1205.3005)."}, "notes": ["The bands, and so the gap, were made self-consistent with spin–orbit coupling, with no atom moved.", "The crystal has an inversion, which with time reversal keeps every level twofold, so no band's spins are split.", "Coordinates of k are in the reciprocal axes of the conventional cell.", "The remaining notes are on the crystal's structure and ground state.", "The gap in r²SCAN+rVV10 is typically 20 to 30% too narrow, by our tests.", "With spin–orbit coupling a gap in r²SCAN+rVV10 is usually too narrow, so it needn't be nearer the real one than the gap without."], "structure": {"cell": {"a": 9.845, "b": 7.572, "c": 6.14}, "sites": [["K", "8g", 0.172, 0.3485, 0.25], ["Au", "4a", 0, 0, 0], ["As", "4c", 0, 0.7389, 0.25]], "relaxed_in": "r²SCAN+rVV10", "starting_structure": "a calculated one, made by putting other elements into a structure from the Materials Project or the Crystallography Open Database and relaxing it with the learned potential PET-OMat"}, "values": {"r²SCAN_gap_without_the_coupling_eV": 1.24, "r²SCAN_gap_with_the_coupling_eV": 1.13, "valence_top_at": "zone-boundary point k = (1, 0, 0)", "conduction_bottom_at": "Γ", "valence_spin_splitting_meV": 0, "valence_spin_splitting_coefficient_α_eV_Å": 0, "conduction_spin_splitting_meV": 0, "conduction_spin_splitting_coefficient_α_eV_Å": 0}, "ground_state": {"method": "r²SCAN+rVV10", "program": "dft", "energy_above_hull_meV_per_atom": 0, "magnetic_order": "none"}, "notes_on_the_results": {"notes": ["Without the coupling, neither edge is a threefold level that lies clear of the other bands, so no split-off energy is given."]}, "run_times": {"this_property": ["r²SCAN single point, 2 runs (8 atoms): 10 s (36 k-points) and 19 s (150 k-points) on 4 vCPUs (Intel Xeon).", "r²SCAN single point with band energies, 2 runs (8 atoms, 36 k-points): 12 s (bands at 8 k-points) and 23 s (bands at 70 k-points) on 4 vCPUs (Intel Xeon).", "r²SCAN+SOC single point with band energies (8 atoms, 36 k-points, with a search for the band edges over many further k-points): 13 s on 16 vCPUs (Intel Xeon).", "Together these used 7.7 vCPU-minutes."]}}